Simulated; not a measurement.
{"formula": "K2LiGaAs2", "space_group": "Cmce", "property": "elastic stiffness", "method": {"name": "r²SCAN, from the stresses under strains of about 1% with the atoms relaxed, at 0 K", "program": "dft", "known_error": "In our tests of r²SCAN on semiconductors and insulators without moments, the bulk modulus was typically 6% from the measured one (167 crystals), and the shear modulus 4%, mostly too high (57)."}, "notes": ["The constants are the independent ones, in Voigt's notation, with x along a and y in the plane of a and b.", "The first three moduli are a polycrystal's, as Hill's means of Reuss's and Voigt's bounds, and they give the sound speeds and the Debye temperature. The hydrostatic bulk modulus is a single crystal's, in the limit of zero pressure. The minimum conductivity is Cahill's estimate of what vibrations alone would carry in the same solid fully disordered, at high temperature, and isn't the crystal's.", "An elastically stable crystal can still have unstable vibrations.", "The remaining notes are on the crystal's structure and ground state.", "The gap in r²SCAN is typically 20 to 30% too narrow, by our tests."], "structure": {"cell": {"a": 12.453, "b": 15.299, "c": 6.23}, "sites": [["K", "8e", 0.25, 0.1731, 0.25], ["K", "8f", 0, 0.1716, 0.7184], ["Li", "8d", 0.3798, 0, 0], ["Ga", "8d", 0.1317, 0, 0], ["As", "8e", 0.25, 0.407, 0.25], ["As", "8f", 0, 0.0926, 0.2111]], "relaxed_in": "r²SCAN", "starting_structure": "a measured one from the Crystallography Open Database"}, "values": {"bulk_modulus_GPa": 28.2, "shear_modulus_GPa": 19.7, "young_modulus_GPa": 47.9, "poisson_ratio": 0.22, "elastically_stable": true, "elastic_constants_GPa": {"C11": 71.9, "C12": 14.9, "C13": 10.1, "C22": 40.2, "C23": 15.6, "C33": 65.8, "C44": 14.9, "C55": 29.2, "C66": 14.3}, "density_g_per_cm3": 3.41, "hydrostatic_bulk_modulus_GPa": 27.6, "bulk_modulus_bounds_GPa": [27.6, 28.8], "shear_modulus_bounds_GPa": [18.6, 20.8], "universal_anisotropy_index": 0.66, "bulk_over_shear_modulus": 1.43, "young_moduli_along_x_y_z_GPa": [66.1, 34.3, 59.5], "linear_compressibilities_along_x_y_z_per_TPa": [8.86, 17.9, 9.6], "longitudinal_sound_speed_km_per_s": 4.0, "transverse_sound_speed_km_per_s": 2.4, "mean_sound_speed_km_per_s": 2.66, "debye_temperature_K": 272, "minimum_lattice_thermal_conductivity_W_per_m_K": 0.58}, "ground_state": {"method": "r²SCAN", "program": "dft", "energy_above_hull_meV_per_atom": 0, "magnetic_order": "none"}, "run_times": {"this_property": ["r²SCAN relaxation in a fixed cell for the elastic constants, 7 runs (24 atoms, 32 k-points): from 37 s (4 steps) to 73 s (3 steps) on 4 vCPUs, summing to 6.6 min."]}}